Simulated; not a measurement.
{"what": "One Ar atom of 50 eV hits bare Cu(100), along the normal, as an ion from a plasma would", "aimed_at": "point 1 of an evenly scattered sequence", "series": "Other records change one of the energy, the projectile, the angle, the aim and the surface.", "method": "Born–Oppenheimer dynamics on r²SCAN forces from plane-wave PAW DFT in VASP, at a cutoff of 400 eV, with the PAW files Cu and Ar_GW, the Γ point, Gaussian smearing of 0.2 eV and no dipole correction. Our script moved the atoms by velocity Verlet, with a varying time step. The slab was relaxed in r²SCAN, to forces of 0.04 eV/Å, and starts at rest, with no thermal or zero-point motion. The Ar arrives as a neutral atom with 50 eV far from the surface, and stands for an ion that has been neutralised on its way in. The atoms at the slab's back are on weak springs, with friction and a mass of at least 16 daltons, so that they take up the shock as a deep solid would. Atoms over 5.3 Å to the side of the first contact have a weaker friction, which takes up what would have spread sideways, unless the projectile has touched them or they're off their sites. Spin-polarised states are tried as atoms come loose, but only for H and for those with two or more unpaired electrons when free, and not always for fast ones, which can be taken out from 1 Å beyond a bond's length. If a trial's state is lower, and the atom or group that gains the moment is loose, that gets the difference back as motion, having been pulled back by too high a state. Otherwise the difference is lost. Whatever comes clear of the slab is taken out of the cell, and its energy is corrected for the rest of its way by calculating it and the slab apart. The run ends 60 fs after the last atom had 1 eV or was on its way out, or at a limit of time or steps. It goes on for up to 510 fs after the hardest collision while a halogen, or a projectile heavier than He, is driven in and most of the energy is potential, since it may then rebound. This one first stopped at 439 fs, and was continued in case a displaced atom had been slow only at its turning point. If a bond has changed, an atom other than H is over 2 Å from its place, or the slab has gained or lost an atom, it's then relaxed with its back held, which is a sudden quench.", "surface": "The slab was cut from the bulk crystal, with 5 atomic layers. The lowest 2 are held at the bulk's places. For this impact it was repeated sideways, to 1.75 times the area. The cell is Cu₁₄₀, over 177 Å², and 7.1 Å thick. Here only 28 atoms count as its back, and the rest are free.", "known_errors": "This is one trajectory, and no yield or mean. The first collision changes smoothly with the aim and the energy, but what leaves and what damage stays can change wholly with a shift of a few tenths of an Å, as a real surface's vibrations would bring. The surface is undamaged, where one under a plasma is soon disordered. The electrons stay in their ground state, so an ion's neutralisation energy and any heating of the electrons are left out. Along the part of its path that lies no more than 1 Å outside the slab, Lindhard and Scharff's formula puts the projectile's loss to them at 2.0 eV (4% of its energy), which is only a rough guide for so slow an atom. The usual cells' sizes and frictions were tested with the learned potential NEP89 and a ZBL repulsion, on 780 impacts of Ar at 25 to 75 eV on 13 surfaces, against cells of about 800 to 1,500 atoms, which for the amorphous ones were wider but no deeper. The projectile's fate was the same in 97%, and the energy that it kept differed by a mean 0.4% of the impact's. Where either cell lost an atom off its top, both lost as many in about 70%. The counts of broken bonds differed by 28% of their mean. In r²SCAN this method passed our check against measured scattering and trapping of noble gases on Pt and W, which doesn't test damage or sputtering. For Xe of 4 to 14 eV on Pt(111), the 89 of 96 trajectories that left at the measured angles lost a mean 47% of their energy, against 53% measured at 800 K (Rettner, Barker and Bethune, Phys. Rev. Lett. 67, 2183 (1991), read off a later replot). Their mean error was 11% of the loss, and 34% of its larger changes, of which 94% had the right sign. That met the mark that we had set beforehand. Of He atoms of 8, 15 and 25 eV on W(100), in a narrower cell of 64 atoms with the c(2×2) reconstruction, 0 of 32, 4 of 32, 9 of 32 weren't reflected, which a thin slab and a short run overstate, against 1%, 6%, 20% measured (van Gorkum and Kornelsen, Radiat. Eff. 52, 25 (1980)). That met the mark that we had set beforehand.", "depths": "Depths count down from the host's top, which is the highest atom of its own elements in the slab at rest, outside any loose molecule, and are negative above that. Bonds are judged by distance.", "first_atoms_near_the_line_of_flight_in_r²SCAN": [{"atom": "Cu", "depth_Å": 0.0, "off_the_line_by_Å": 0.95, "bonded_to": "8 Cu", "its_shortest_bond_Å": 2.5, "Bader_charge_e": -0.02}, {"atom": "Cu", "depth_Å": 0.0, "off_the_line_by_Å": 1.75, "bonded_to": "8 Cu", "its_shortest_bond_Å": 2.5, "Bader_charge_e": -0.02}, {"atom": "Cu", "depth_Å": 1.76, "off_the_line_by_Å": 0.91, "bonded_to": "12 Cu", "its_shortest_bond_Å": 2.5, "Bader_charge_e": 0.03}, {"atom": "Cu", "depth_Å": 1.76, "off_the_line_by_Å": 1.77, "bonded_to": "12 Cu", "its_shortest_bond_Å": 2.5, "Bader_charge_e": 0.03}], "outcome_in_r²SCAN": "The Ar is reflected, and keeps 1.16 eV (2.3% of its energy). Nothing else leaves within 652 fs. Once relaxed, atoms of the slab that have moved by over 1 Å: 2 Cu (the deepest began 1.8 Å beneath the host's top), of which 1 took a like atom's place. The furthest move is 9.05 Å. Bonds between its remaining atoms that are broken: 15 Cu–Cu. New ones: 7 Cu–Cu (2.38 to 2.55 Å).", "the_trajectory_in_r²SCAN": {"fs": 652, "steps": 166, "the_projectile's_greatest_depth_Å": 0.4, "its_closest_approaches_Å": {"Cu": 1.36}, "what_came_clear": [{"what": "Ar", "through": "the top", "clear_after_fs": 337, "kinetic_energy_far_away_eV": 1.16, "degrees_from_the_normal": 23, "turned_by_degrees": 157, "cost_of_the_rest_of_its_way_when_taken_out_eV": 0.01}], "greatest_kinetic_energy_of_one_of_the_slab's_atoms_eV": {"Cu": {"in_the_trajectory": 16.18, "from_a_head-on_collision_of_two_free_atoms": 47.4}}, "where_the_energy_is_at_the_end_eV": {"the_motion_of_all_that_left": 1.16, "the_motion_of_all_that_stayed": 6.58, "potential_energy": 8.65, "taken_up_by_friction": 33.5, "lost_by_the_total's_error": 0.1}, "some_steps": {"columns": ["fs", "the projectile's depth, Å", "its kinetic energy, eV", "its nearest atom, Å", "the slab's kinetic energy, eV", "the potential energy, eV"], "rows": [[0.8, -3.87, 50.03, "Cu 3.98", 0.0, -0.03], [5.0, -3.22, 50.0, "Cu 3.36", 0.0, -0.02], [9.2, -2.57, 49.78, "Cu 2.74", 0.0, 0.16], [13.4, -1.92, 48.74, "Cu 2.14", 0.0, 1.18], [17.7, -1.27, 42.43, "Cu 1.60", 0.16, 7.27], [21.7, -0.78, 25.67, "Cu 1.36", 4.6, 19.8], [22.8, -0.66, 22.94, "Cu 1.39", 7.98, 19.03], [29.3, -0.2, 17.79, "Cu 1.57", 18.23, 13.85], [103.9, -0.26, 0.97, "Cu 2.72", 18.94, 25.17], [185.5, -2.01, 1.23, "Cu 3.23", 11.14, 20.66], [242.4, -3.29, 1.22, "Cu 3.24", 9.08, 19.25], [327.8, -5.19, 1.17, "Cu 4.17", 8.78, 16.04], [373.1, null, null, null, 8.32, 15.06], [627.8, null, null, null, 7.25, 8.67]]}}, "the_hardest_collision": {"about": "The step with the greatest force on the projectile, before anything had left. Its potential energy counts from the slab at rest and the projectile far away, and is a single point in each method on r²SCAN's structures. ", "fs": 21.7, "depth_Å": -0.78, "nearest_atom": "Cu", "distance_Å": 1.36, "r²SCAN_force_eV_per_Å": 72.0, "the_projectile's_kinetic_energy_eV": 25.67, "potential_energy_eV": {"r²SCAN": 19.8, "r²SCAN+rVV10": 19.58, "PBEsol": 18.97, "RPBE": 20.99}, "the_methods'_spread": "2.02 eV, which is 4% of the impact's energy"}, "afterwards": {"about": "The slab was relaxed in r²SCAN to forces of 0.06 eV/Å, which can leave a few tenths of an eV of strain. The lasting energy is that of this slab, and of each atom or group that was taken out, relaxed and at rest, over the untouched slab's and the free projectile's. The other methods' are single points on r²SCAN's structures. One k-point couples the damage to its periodic images, so each method's value includes -0.01 eV, by which a shifted 2×2 mesh changes r²SCAN's on the same structures.", "lasting_energy_eV (negative is downhill)": {"r²SCAN": 1.73, "r²SCAN+rVV10": 1.93, "PBEsol": 2.03, "RPBE": 0.56}, "methods_on_its_sign": "they agree", "starting_places_with_no_like_atom_within_1_Å": "1 Cu", "the_furthest_moves_of_over_1_Å": ["Cu from -1.69 -2.06 0.00 to -7.96 -8.39 1.61", "Cu from -0.43 -0.80 -1.76 to -1.64 -2.03 0.00"]}, "starting_structure": {"about": "36 atoms at and beneath the first contact, relaxed in r²SCAN. All places are in Cartesian Å, with x and y from the aim, and z from the host's top. The line of flight crosses x = y = 0 at z = 2.00.", "cell": [[5.035, 12.588, 0.0], [-10.07, 10.07, 0.0], [0.0, 0.0, 21.1]], "atoms": ["Cu 0.83 0.46 0.00", "Cu -1.69 0.46 0.00", "Cu 0.83 -2.06 0.00", "Cu -1.69 -2.06 0.00", "Cu 0.83 2.97 0.00", "Cu 3.35 0.46 0.00", "Cu -1.69 2.97 0.00", "Cu 3.35 -2.06 0.00", "Cu -4.21 0.46 0.00", "Cu 3.35 2.97 0.00", "Cu 0.83 -4.58 0.00", "Cu -4.21 -2.06 0.00", "Cu -1.69 -4.58 0.00", "Cu -4.21 2.97 0.00", "Cu -0.43 -0.80 -1.76", "Cu -0.43 1.71 -1.76", "Cu 2.09 -0.80 -1.76", "Cu 2.09 1.71 -1.76", "Cu -2.95 -0.80 -1.76", "Cu -0.43 -3.32 -1.76", "Cu -2.95 1.71 -1.76", "Cu 2.09 -3.32 -1.76", "Cu -0.43 4.23 -1.76", "Cu -2.95 -3.32 -1.76", "Cu 4.61 -0.80 -1.76", "Cu 2.09 4.23 -1.76", "Cu 4.61 1.71 -1.76", "Cu 0.83 0.46 -3.56", "Cu -1.69 0.46 -3.56", "Cu 0.83 -2.06 -3.56", "Cu -1.69 -2.06 -3.56", "Cu 0.83 2.97 -3.56", "Cu 3.35 0.46 -3.56", "Cu -1.69 2.97 -3.56", "Cu 3.35 -2.06 -3.56", "Cu -0.43 -0.80 -5.37"]}, "run_times": ["r²SCAN relaxation in VASP (140 atoms): 7,047 s on 32 vCPUs (Intel Xeon).", "single points of a free atom or molecule in VASP, in several spin states (r²SCAN) (1 atoms): 32 s on 16 vCPUs (AMD EPYC).", "a leg of a r²SCAN trajectory in VASP, 4 runs (141 atoms): 2,710 to 12,175 s each on 32 vCPUs (AMD EPYC, Intel Xeon).", "r²SCAN relaxation in VASP, after an impact, 2 runs (140 atoms): 5,850 to 5,980 s each on 32 vCPUs (AMD EPYC, Intel Xeon).", "single points in VASP (r²SCAN, r²SCAN+rVV10, PBEsol, RPBE), 3 runs (140 to 141 atoms): 795 to 2,018 s each on 32 vCPUs (AMD EPYC, Intel Xeon).", "single points of a free atom or molecule in VASP, in several spin states (r²SCAN, r²SCAN+rVV10, PBEsol, RPBE) (1 atoms): 54 s on 16 vCPUs (AMD EPYC).", "single point in VASP (r²SCAN), 2 runs (140 atoms): 1,800 to 1,949 s each on 32 vCPUs (Intel Xeon).", "r²SCAN single point in VASP, with Bader's charges by critic2 (140 atoms): 753 s on 32 vCPUs (Intel Xeon)."]}